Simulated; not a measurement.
{"formula": "Fe4CuZn5", "space_group": "P4/mmm", "property": "Bader charges", "method": {"name": "r²SCAN, with Bader's analysis of the density", "program": "our DFT code", "known_error": "In our tests on over 100 crystals, our DFT code's and VASP's mean charges of an element differed by 0.01 e in the median, and by about 0.3 e at most, in perchlorates, where our DFT code's match a calculation with all the electrons."}, "notes": ["Sites are numbered by element in the order of the structure's list, and are given only where an element's atoms differ by 0.05 e or more.", "A Bader charge is not an oxidation state: in a salt it's usually smaller, and in an alloy it also counts how the atoms share the space.", "Our own script averages the atoms' charges, and gives any maximum of the density on a bond between two like atoms of a non-metal or metalloid to those atoms.", "Electrons between the atoms, as in an electride, count as an atom's unless the density has a maximum there.", "The remaining notes are on the crystal's structure and ground state.", "r²SCAN puts the magnetic metals Cr, Fe and Co too low in energy beside many of their compounds, so one that has been made can seem unstable, most of all where that element is among its competing phases.", "r²SCAN can give a metal moments that are too large, or that the real one lacks, and can choose the wrong order."], "caution": "The crystal's structure or ground state is in some doubt; see the notes after the results.", "values": {"mean_charges_e": {"Fe": 0.1, "Cu": -0.13, "Zn": -0.05}, "charges_of_unlike_sites_e": {"Zn1": -0.1, "Zn2": 0.02, "Zn3": -0.1}, "mean_basin_volumes_Å3": {"Fe": 12.4, "Cu": 12.4, "Zn": 12.6}}, "structure": {"cell": {"a": 2.552, "c": 19.193}, "sites": [["Fe", "2g", 0, 0, 0.1979], ["Fe", "2g", 0, 0, 0.3994], ["Cu", "1a", 0, 0, 0], ["Zn", "1d", 0.5, 0.5, 0.5], ["Zn", "2h", 0.5, 0.5, 0.0981], ["Zn", "2h", 0.5, 0.5, 0.2988]], "relaxed_in": "r²SCAN", "starting_structure": "a calculated one from the Alexandria database"}, "ground_state": {"method": "r²SCAN", "program": "our DFT code", "energy_above_hull_meV_per_atom": 22, "magnetic_order": "antiferromagnetic", "kind_of_order_is_decided_in_this_method": false}, "notes_on_the_results": {"notes": ["The remaining notes are on the crystal's structure and ground state.", "The magnetic order is undecided, since the lowest states are too close to rank with confidence."]}, "run_times": {"this_property": ["Our DFT code, r²SCAN single point with Bader charges (20 atoms, 392 k-points, spin-polarised): 45 s on 16 vCPUs (AMD EPYC)."]}}